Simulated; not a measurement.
{"formula": "K4BeP2", "space_group": "R-3m", "property": "point defect", "of": {"defect": "Ga on Be's site"}, "method": {"name": "r²SCAN+rVV10 supercell at one k-point, searched from several starting structures in PBEsol, corrected for its size, and set against HSE06's band edges", "program": "VASP 6.6.1, with our DFT code for the band edges and the permittivity, and pydefect 0.10.1 for the correction"}, "notes": ["Charges from +1 to −1 were calculated, in a supercell of 56 atoms whose images lie 11.1 Å apart. There, at one mean-value k-point, away from Γ, VASP relaxed eight defect structures with PBEsol, and then, with r²SCAN+rVV10, the best at each charge that the defect held. A relaxation stops, often at its first step in the second functional, once it is predicted to gain under 4 meV more in the first or 8 meV in the second, and that gain is counted. One that runs out of steps may have up to 50 meV left. The size correction (after Kumagai and Oba) uses a static permittivity of 6.4 to 10.0 by axis.", "Only the nearest neighbours are listed, so longer bonds may be left out.", "The remaining notes are on the crystal's structure and ground state.", "The gap in r²SCAN+rVV10 is typically 20 to 30% too narrow, by our tests."], "caution": "Some of these results are doubtful; see the notes after them.", "values": {"host_band_gap_eV": 1.89, "stable_charges": [1, 0], "further_charges_may_be_stable": true, "transition_levels": [{"charges": "+1/0", "above_valence_band_eV": null, "below_conduction_band_eV": null}], "formation_energy_with_fermi_level_at_valence_band_top_eV": {"+1": -0.66, "0": null, "-1": 2.7}, "formation_energy_with_fermi_level_in_mid_gap_eV": null, "growth_for_these_energies": {"favours_the_defect": "most", "chemical_potentials_from_elements_at_0_K_eV": {"Ga": -0.28, "Be": -0.39}, "in_equilibrium_with": ["solid K₂Ga₃ from the Materials Project", "solid K₆GaP₃ (structure by analogy)", "solid K₃GaP₂ (structure by analogy)"]}, "unpaired_electrons": {"+1": 0, "0": 1}}, "structure": {"cell": {"a": 5.529, "c": 25.056}, "sites": [["K", "6c", 0, 0, 0.2085], ["K", "6c", 0, 0, 0.3761], ["Be", "3a", 0, 0, 0], ["P", "6c", 0, 0, 0.0791]], "relaxed_in": "r²SCAN+rVV10", "starting_structure": "a measured one from the Crystallography Open Database"}, "ground_state": {"method": "r²SCAN+rVV10", "program": "our DFT code", "energy_above_hull_meV_per_atom": 0, "magnetic_order": "none"}, "notes_on_the_results": {"notes": ["Aligned by the mean electrostatic potential, HSE06's valence-band top lies 0.25 eV below r²SCAN+rVV10's, and its conduction-band bottom 0.12 eV above r²SCAN+rVV10's, whose gap is 1.51 eV with the supercell's settings. Unless it is said below, a deep level stays put while those edges move, so its depth changes by that edge's shift.", "It isn't known whether the defect can turn negative.", "At a charge of +1, it has 2 P at 2.12 Å, where Be had 2 P at 1.98 Å. At a charge of 0 the defect has the localised electron. 30% of its orbital is on one Ga, with 36% in all on two P and 9% on one K nearby. The Ga's 2 bonds to P, of 2.12 Å, lengthen by 0.11 Å. The angle between those two bonds closes from 180° to 145°.", "At a charge of −1 it or the atoms near it can rearrange, but the best such structure that was found misses being stable by 0.62 eV where it comes nearest: it has 2 P at 2.34 Å, where Be had 2 P at 1.98 Å, and lies 0.8 Å off the site.", "The following capture's numbers are only for information, and aren't settled, since the energy of one of its two charges isn't. At a charge of 0 the defect can capture a hole from the valence-band top, which frees 0.84 eV. The atoms then move, by 6.0 amu^½ Å in mass-weighted distance, and give 0.79 eV to phonons, so the emission peaks at 0.06 eV. Of that relaxation, 0.14 eV is the correction for the cell's size, mostly for the ions' polarisation beyond it. The motion and its forces are only those within the cell. By the forces that set off that motion, the phonons' mean energy is 25 meV, and so the Huang–Rhys factor is 32. That makes the band 0.33 eV wide at half its height in the cold, and 0.49 eV at 300 K. The two states' parabolas cross 0.00 eV up, which is the classical barrier to capture without light. Any error in HSE06's gap passes into these energies.", "At a charge of 0 the electron is loosely trapped. In our tests such ones came out up to 1.1 eV deeper than in HSE06, so that charge's energy and levels aren't settled.", "These numbers aren't settled, and are only for information. With the Fermi level at the valence-band top, the formation energy came out at 0.19 eV at a charge of 0. A localised carrier's energy is from an orbital of the distorted cell without it, and moves with its band edge from r²SCAN to HSE06. Counted from the valence-band top, the runs put the level (+1/0) at 0.84 eV. In mid-gap the formation energy came out at 0.19 eV.", "With the Fermi level less than 0.66 eV above the valence-band top its energy is below zero, so it would form until it had pushed the Fermi level back."], "on_the_method": {"known_error": "Twenty donors' levels were 0.15 eV from measured ones on average, but the seven deeper than 0.1 eV were 0.4 off and the worst 1.4; formation energies were 0.5 eV off for Schottky and Frenkel pairs, nearly all in halides, and a like calculation of neutral oxygen vacancies was 0.8 eV off."}}, "run_times": {"this_property": ["Our DFT code, r²SCAN single point, 2 runs (7 atoms): 3 s (49 k-points) and 6 s (196 k-points) on 4 vCPUs (AMD EPYC).", "Our DFT code, r²SCAN single point with band energies, 2 runs (7 atoms, 49 k-points): 3 s (bands at 9 k-points) and 7 s (bands at 36 k-points) on 4 vCPUs (AMD EPYC).", "Our DFT code, HSE06 single point with band energies (7 atoms, 49 k-points, bands at 1 k-point): 20 s on 16 vCPUs (Intel Xeon).", "Our DFT code, r²SCAN single point with band energies (7 atoms, 108 k-points, bands at 4 k-points): 5 s on 4 vCPUs (Intel Xeon).", "Our DFT code, r²SCAN DFPT Γ-point phonons, permittivity and Born charges with their ground state (7 atoms, 108 k-points, further k-points of its own for the field's response): 24 s on 16 vCPUs (Intel Xeon).", "pydefect, finite-size charge corrections, 12 runs: 2 to 4 s each on 4 vCPUs (AMD EPYC), summing to 29 s.", "Its runs, timed or not, include those on the perfect crystal, and any on an element, but not those behind its hull of competing phases."]}}